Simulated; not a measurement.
{"formula": "Ti2Ta5", "space_group": "I4/mmm", "property": "orbital make-up of the electronic states", "method": {"name": "r²SCAN, with Löwdin's projections of the states", "program": "our DFT code", "known_error": "In our tests on 61 crystals, our DFT code and VASP agreed within 0.05 eV on a centre and 1 point on a share nine times in ten, but another choice of orbitals often changes a share by 10 to 60% of itself, and typically moves a centre by 0.1 eV, or by 0.3 for an early metal's d and 0.7 for a metal's p."}, "notes": ["Our DFT code projects the states on free atoms' orbitals, made orthogonal by Löwdin's method, and our own script averages over energy, so counts and shares are approximate.", "A shell's centre is the mean energy of the middle 80% of its filled states, over all its element's atoms, and its marks are the means around their 10% and 90% points. Its count includes its share of the bonds, so a formally empty shell has one too.", "Energies are from the Fermi level, and states are counted down to −17 eV. A shell may have gaps between its marks, so its centre is a mean and needn't be a level. Weight in a distant band can pull a mark far out, and the centre too.", "Densities of states are of both spins, and are converged to about 5%, except beside narrow peaks and in dips. Those at the Fermi level are averaged over about 0.1 eV, so beside a steep edge they take in its tail.", "The rest of the states lies in shells that aren't named, such as most elements' outer s, or in no orbital, as between the atoms. Most metals' empty p shells aren't projected on, so their neighbours' counts and shares take in part of that weight.", "These states are calculated without spin–orbit coupling, which would split Ta 5d.", "The remaining notes are on the crystal's structure and ground state.", "r²SCAN can give a metal moments that are too large, or that the real one lacks, and can choose the wrong order."], "caution": "The crystal's structure or ground state is in some doubt; see the notes after the results.", "structure": {"cell": {"a": 3.307, "c": 22.938}, "sites": [["Ti", "4e", 0, 0, 0.2865], ["Ta", "2a", 0, 0, 0], ["Ta", "4e", 0, 0, 0.1428], ["Ta", "4e", 0, 0, 0.4277]], "relaxed_in": "r²SCAN", "starting_structure": "a calculated one from the Alexandria database"}, "values": {"filled_shells": {"Ti 3d": {"electrons_per_atom": 2.9, "centre_eV": -1.1, "lower_mark_eV": -2.8, "upper_mark_eV": -0.2}, "Ta 5d": {"electrons_per_atom": 4.1, "centre_eV": -1.71, "lower_mark_eV": -3.7, "upper_mark_eV": -0.3}}, "states_at_the_fermi_level_per_eV_per_atom": 1.3, "mean_states_per_eV_per_atom_in_ranges_from_the_fermi_level": {"−1.5 to 0 eV": 1.55, "−0.3 to 0 eV": 1.48, "0 to 0.3 eV": 1.18, "0 to 1.5 eV": 0.77}, "shares_at_the_fermi_level_percent": {"Ta 5d": 56, "Ti 3d": 27, "the rest": 17}, "states_at_the_fermi_level_per_eV_per_atom_of_its_element": {"Ti 3d": 1.23, "Ta 5d": 1.02}}, "ground_state": {"method": "r²SCAN", "program": "our DFT code", "energy_above_hull_meV_per_atom": 51, "magnetic_order": "antiferromagnetic"}, "notes_on_the_results": {"notes": ["Within 1.5 eV of the Fermi level the density of states, per eV and atom and averaged over about 0.1 eV, is highest (1.70) at −0.35 eV. It stays above half of that from −1.63 to +0.78 eV, which reaches beyond those 1.5 eV. Within 1.5 eV of the Fermi level it is lowest (0.28) at +1.30 eV.", "The remaining notes are on the crystal's structure and ground state.", "In its magnetic order, a distortion strains the crystal by up to 0.5%, which is averaged out in the structure that is given."]}, "run_times": {"this_property": ["Our DFT code, r²SCAN single point with density of states (14 atoms, 8×8×8 k-mesh, 14×14×14 k-mesh for the density of states, spin-polarised): 1.9 min on 16 vCPUs (AMD EPYC)."]}}